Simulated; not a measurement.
{"formula": "Li6NiFe(CO3)2(PO4)2", "space_group": "Pm", "property": "effective masses", "method": {"name": "r²SCAN+U without spin–orbit coupling or phonons, as the bare bands' conductivity masses, averaged over each edge's carriers at 300 K", "program": "The DFT code and BoltzTraP2 26.3.1"}, "notes": ["A carrier's mass is the harmonic mean over directions.", "The distance to the next band is the least at one k-point, among the states within 0.1 eV of the edge.", "The moments are held in their order, which a real crystal may have lost at 300 K. Another order, even of nearly the same energy, can halve or double a heavy mass.", "Values are capped at 50 mₑ. A heavier mass is only rough, and the interpolation's noise can make it far too light.", "These masses can depend strongly on the U, and with the same U two codes differed by a quarter in one of our tests. Real carriers in such a crystal may hop as small polarons, which are left out.", "The remaining notes are on the crystal's structure and ground state.", "In our tests on oxides, the gap in r²SCAN with a U missed measured ones by 0.5 eV on average, and was about as often too wide as too narrow.", "r²SCAN+U can choose the wrong magnetic order, or give one to a crystal that really has none."], "caution": "Some of these results are doubtful; see the notes after them.", "structure": {"cell": {"a": 4.929, "b": 6.343, "c": 8.403, "beta": 96.29}, "sites": [["Li", "1a", 0, 0, 0], ["Li", "1b", 0.4053, 0.5, 0.2075], ["Li", "2c", 0.4736, 0.2392, 0.8312], ["Li", "2c", 0.9386, 0.2677, 0.377], ["Ni", "1a", 0.4135, 0, 0.4337], ["Fe", "1b", 0.992, 0.5, 0.771], ["C", "1a", 0.5278, 0, 0.1457], ["C", "1b", 0.8731, 0.5, 0.0672], ["P", "1a", 0.9368, 0, 0.6904], ["P", "1b", 0.476, 0.5, 0.5119], ["O", "1a", 0.0455, 0, 0.5278], ["O", "1a", 0.2771, 0, 0.1729], ["O", "1a", 0.599, 0, 0.003], ["O", "1a", 0.6211, 0, 0.6659], ["O", "1a", 0.7097, 0, 0.2694], ["O", "1b", 0.123, 0.5, 0.0395], ["O", "1b", 0.3777, 0.5, 0.6775], ["O", "1b", 0.6873, 0.5, 0.9454], ["O", "1b", 0.7924, 0.5, 0.5314], ["O", "1b", 0.8048, 0.5, 0.2101], ["O", "2c", 0.0417, 0.1876, 0.7979], ["O", "2c", 0.3662, 0.3114, 0.4076]], "relaxed_in": "r²SCAN+U (U = 2.4 eV on Ni and 2.5 eV on Fe)", "starting_structure": "a calculated one from the Materials Project"}, "values": {"electron_mass_mₑ": "over 50", "electron_masses_by_direction_mₑ": {"along a": 32, "normal to the ab plane": "over 50", "along b": "over 50"}, "electron_density_of_states_mass_mₑ": 18, "effective_density_of_conduction_states_at_300_K_per_cm3": 1.9e+21, "distance_to_the_next_conduction_band_of_its_spin_eV": 0.33, "hole_mass_mₑ": 8.8, "hole_masses_by_direction_mₑ": {"along a": 2.9, "normal to the ab plane": "over 50", "along b": "over 50"}, "hole_density_of_states_mass_mₑ": 9.3, "effective_density_of_valence_states_at_300_K_per_cm3": 7.1e+20, "distance_to_the_next_valence_band_of_its_spin_eV": 1.05}, "ground_state": {"method": "r²SCAN+U", "program": "dft", "energy_above_hull_meV_per_atom": 52, "magnetic_order": "antiferromagnetic"}, "notes_on_the_results": {"notes": ["Electrons: 32.2 mₑ along a, 27000 normal to the ab plane and 44000 along b, with a harmonic mean of 96. Their density-of-states mass, with all bands and valleys, is 18.1 mₑ. At the edge's own wavevector, the next band of its spin lies 0.35 eV higher. Among the states within 0.1 eV of the edge, that vertical distance falls to about 0.33 eV.", "Holes: 2.93 mₑ along a, 25000 normal to the ab plane and 41000 along b, with a harmonic mean of 8.79. Their density-of-states mass, with all bands and valleys, is 9.27 mₑ. At the edge's own wavevector, the next band of its spin lies 1.20 eV lower. Among the states within 0.1 eV of the edge, that vertical distance falls to about 1.05 eV.", "The magnetic cell is twice as large as the crystal's primitive cell. That folds the bands, so the next band can be the same one, brought from another wavevector."], "on_the_method": {"known_error": "We have no test on magnets or on bands as narrow as its electrons' and holes', whose masses depend strongly on the functional and the U, and whose real carriers often hop as small polarons."}}, "run_times": {"this_property": ["r²SCAN+U single point with band energies, 4 runs (52 atoms, 72 k-points, spin-polarised): from 2.4 min (bands at 192 k-points) to 15 min (bands at 320 k-points) on 16 vCPUs, summing to 33 min.", "BoltzTraP2, band interpolation and Boltzmann transport (52 atoms, 6 bands, 230 irreducible k-points): 3 s on 4 vCPUs (AMD EPYC).", "Together these used 8.9 vCPU-hours."]}}